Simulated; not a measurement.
{"material": "amorphous Hf₀.₈Al₀.₂O₁.₉ on monolayer MoSe₂", "family": "amorphous insulators on monolayer channels", "design": {"channel": "MoSe2", "host": "Hf", "guest": "Al", "share": 0.2, "nitrogen": 0}, "what": "one periodic stack of amorphous Hf₀.₈Al₀.₂O₁.₉ and monolayer MoSe₂, with two interfaces", "formula": "Al8Hf32Mo12H8O80Se24", "method": "A stack is periodic, with one perfect trigonal prismatic sheet of 12 formula units between the two faces of a film of the insulator. The film was melted and quenched alone by the learned potential PET-MAD, with every mass set to 25 u, and four hydrogens on each face, which extra anions balance (two H₂O in an oxide). Restraints kept it within 21 Å, the anions apart, and each hydrogen on an anion near its face. That potential, with D3's dispersion, laid the sheet on the film and set the stack's height. Then r²SCAN+rVV10 relaxed its atoms for up to about eight steps at Γ, and r²SCAN at one other k-point lined up the sheet and the film's middle by the potentials at their atoms. The insulator's edges are medians over 6 cells of the glass alone, which PET-MAD quenched and r²SCAN relaxed. They are from PBE0 with 1/ε∞ of exact exchange, in one snapshot of PET-MAD's zero-point and 300 K vibrations. The sheet is cut from the 2H crystal, as r²SCAN+rVV10 relaxes that. Its edges are the free sheet's in HSE06, each moved as spin–orbit coupling moves r²SCAN's. The code is our DFT code, but for the crystal, the spin–orbit shifts and the glass's ε∞, which are VASP's.", "check_against_measurements": {"summary": "This method failed its check, against 20 barriers for holes by photoemission on MoS₂ and WS₂ of one or more layers. A change of insulator was 1.31 eV off (root mean square), where 0.5 was allowed and predicting no change gives 1.28. The values were 1.0 eV off, and the worst, one each of TiO₂ and ZnO, 2.5 eV. Three changes of channel on silica were 0.95 eV off, against 0.57. Six conduction edges by internal photoemission were from 0.4 eV too low to 1.4 eV too high. These figures are from before hydrogen was tethered to the anions in the melt. The channel's gap, which the barrier for electrons subtracts, is unchecked, as are the density, the permittivity and the bonds.", "properties": {}}, "caveats": ["The barriers rest on the dipoles of the film's faces, which the potential and the assumed amount of hydrogen set, and the standard errors leave that out. The potential feels no long-range field, and nothing keeps a film unpolarised. So a stack's barriers are for the film's middle, between faces whose own can differ by 2 eV. An insulator that is grown on a sheet may meet it quite differently, and its screening of the sheet's gap isn't included.", "A stack has a gap if r²SCAN gives it over 0.3 eV at its one k-point. The others are averaged in, and the mean is unsound if they are the majority.", "By our own rule, a cell is partly crystallised if its cations' strongest Bragg peak is over half a perfect crystal's. Glassy ones have 0.15 to 0.4 of it, and some lie between.", "The hybrid's gaps of these glasses can miss those of real films by about 2 eV either way. Silica's is 9.9 eV against a measured 8.9 (Afanas'ev and Stesmans, 2000).", "The quick quench leaves defects in some films, such as molecules of water, or silicon with under four anions."], "this_stack": {"electron_barrier_ev": 1.97, "hole_barrier_ev": 2.621, "r2scan_gap_at_one_k_point_ev": 1.986}, "mean_of_all_stacks": {"electron_barrier_ev": 1.876, "hole_barrier_ev": 2.715, "percent_with_a_gap": 100.0}, "partly_crystallised": false, "strongest_bragg_peak_of_the_cations": 0.436, "closest_pair_across_without_hydrogen": {"atoms": "Se–O", "angstrom": 2.94}, "hydrogens_on_no_anion": 0, "oxygens_with_two_or_more_hydrogens": 0, "quench_ps": 15.0, "structure_from_learned_potential": {"lattice_angstrom": [[11.46, 0.0, 0.0], [-5.73, 9.924, 0.0], [0.0, 0.0, 24.166]], "sites_fractional": [["Mo", 0.1692, 0.6707, 0.055], ["Se", 0.8367, 0.3382, 0.986], ["Se", 0.8358, 0.3377, 0.1227], ["Mo", 0.3363, 0.0053, 0.0541], ["Se", 0.0033, 0.6719, 0.9865], ["Se", 0.0032, 0.6711, 0.1236], ["Mo", 0.1693, 0.1713, 0.055], ["Se", 0.8367, 0.8379, 0.9863], ["Se", 0.8359, 0.8378, 0.1234], ["Mo", 0.3368, 0.5042, 0.0545], ["Se", 0.0028, 0.1708, 0.9863], ["Se", 0.0022, 0.1711, 0.1231], ["Mo", 0.5042, 0.8376, 0.0547], ["Se", 0.1696, 0.5039, 0.9862], ["Se", 0.1696, 0.5039, 0.123], ["Mo", 0.5033, 0.3383, 0.0542], ["Se", 0.1677, 0.0047, 0.9869], ["Se", 0.1702, 0.0047, 0.1232], ["Mo", 0.6702, 0.6714, 0.0547], ["Se", 0.3357, 0.3374, 0.986], ["Se", 0.3371, 0.3381, 0.123], ["Mo", 0.8361, 0.0041, 0.0547], ["Se", 0.5034, 0.6706, 0.9859], ["Se", 0.503, 0.6708, 0.1232], ["Mo", 0.6699, 0.171, 0.0541], ["Se", 0.3367, 0.836, 0.9872], ["Se", 0.3371, 0.8398, 0.1221], ["Mo", 0.8367, 0.5048, 0.0546], ["Se", 0.5035, 0.1719, 0.9858], ["Se", 0.5031, 0.1714, 0.1225], ["Mo", 0.0025, 0.8377, 0.0552], ["Se", 0.6704, 0.5052, 0.986], ["Se", 0.6699, 0.5045, 0.1228], ["Mo", 0.0023, 0.3374, 0.0545], ["Se", 0.67, 0.0038, 0.9856], ["Se", 0.6698, 0.0052, 0.1231], ["O", 0.1378, 0.9167, 0.4793], ["Al", 0.4408, 0.9134, 0.7412], ["O", 0.5268, 0.9017, 0.6124], ["O", 0.1226, 0.4035, 0.5855], ["O", 0.6574, 0.3602, 0.5441], ["O", 0.3133, 0.3192, 0.6415], ["O", 0.695, 0.1339, 0.4871], ["O", 0.5638, 0.0916, 0.7169], ["O", 0.7102, 0.8081, 0.2894], ["O", 0.0985, 0.5185, 0.6797], ["Hf", 0.4728, 0.7132, 0.5827], ["O", 0.167, 0.4696, 0.4622], ["Al", 0.1689, 0.1989, 0.6767], ["O", 0.8325, 0.4882, 0.4079], ["Hf", 0.3422, 0.9153, 0.6104], ["O", 0.3471, 0.5409, 0.5421], ["O", 0.071, 0.3942, 0.8094], ["O", 0.2682, 0.729, 0.2369], ["O", 0.5346, 0.4559, 0.5973], ["Al", 0.3946, 0.6637, 0.8146], ["O", 0.1396, 0.6122, 0.3829], ["O", 0.6302, 0.5475, 0.3661], ["O", 0.5775, 0.8864, 0.7232], ["Hf", 0.3323, 0.1296, 0.4741], ["Hf", 0.957, 0.5694, 0.656], ["O", 0.3684, 0.9953, 0.4278], ["O", 0.379, 0.807, 0.8039], ["Hf", 0.7004, 0.2894, 0.7412], ["Hf", 0.9845, 0.4721, 0.4329], ["O", 0.7502, 0.7006, 0.7909], ["Hf", 0.9267, 0.2027, 0.7797], ["O", 0.8424, 0.9794, 0.4933], ["O", 0.3078, 0.5693, 0.7542], ["O", 0.6523, 0.6616, 0.6874], ["O", 0.8296, 0.629, 0.5838], ["O", 0.877, 0.5884, 0.84], ["O", 0.873, 0.7593, 0.481], ["O", 0.2999, 0.9613, 0.8876], ["O", 0.6399, 0.5594, 0.4783], ["O", 0.5705, 0.7433, 0.8172], ["O", 0.5356, 0.9166, 0.2962], ["O", 0.928, 0.7257, 0.6803], ["Hf", 0.4029, 0.1692, 0.7319], ["O", 0.5125, 0.6647, 0.4246], ["Hf", 0.4805, 0.4416, 0.4199], ["O", 0.0671, 0.1662, 0.6184], ["O", 0.9433, 0.9104, 0.5767], ["Hf", 0.6811, 0.7697, 0.484], ["O", 0.9295, 0.9161, 0.7413], ["Hf", 0.8009, 0.6377, 0.4066], ["O", 0.0024, 0.7965, 0.3854], ["O", 0.0539, 0.6274, 0.5846], ["Al", 0.9509, 0.0704, 0.5615], ["O", 0.3361, 0.9844, 0.7663], ["O", 0.482, 0.2749, 0.4317], ["O", 0.34, 0.5121, 0.852], ["O", 0.3819, 0.3627, 0.7467], ["Hf", 0.8088, 0.7807, 0.6331], ["Hf", 0.1599, 0.5615, 0.5377], ["O", 0.9493, 0.2858, 0.4133], ["O", 0.0756, 0.1956, 0.5122], ["O", 0.2595, 0.854, 0.331], ["Al", 0.3597, 0.7964, 0.2954], ["O", 0.3212, 0.8022, 0.686], ["O", 0.1849, 0.1156, 0.4225], ["Hf", 0.4972, 0.9596, 0.4749], ["Hf", 0.5012, 0.2505, 0.6034], ["O", 0.1658, 0.8833, 0.5916], ["Hf", 0.192, 0.8092, 0.4183], ["O", 0.0845, 0.6896, 0.7671], ["Hf", 0.2555, 0.3321, 0.5589], ["O", 0.0918, 0.1763, 0.8112], ["Hf", 0.8138, 0.0937, 0.4353], ["O", 0.3431, 0.7706, 0.4462], ["O", 0.5611, 0.3342, 0.683], ["O", 0.8013, 0.0176, 0.7976], ["O", 0.0758, 0.8947, 0.8137], ["O", 0.3384, 0.2006, 0.5527], ["O", 0.3751, 0.0871, 0.6522], ["O", 0.5526, 0.2632, 0.7871], ["O", 0.6261, 0.1676, 0.6113], ["O", 0.3956, 0.5999, 0.6533], ["Al", 0.2761, 0.628, 0.6918], ["O", 0.8475, 0.1473, 0.5903], ["Hf", 0.0188, 0.7685, 0.5423], ["O", 0.7702, 0.8184, 0.4033], ["Hf", 0.6737, 0.0335, 0.6593], ["Hf", 0.9838, 0.5095, 0.8046], ["Hf", 0.9243, 0.7373, 0.7661], ["O", 0.4228, 0.0264, 0.5341], ["O", 0.8671, 0.3817, 0.6257], ["O", 0.3087, 0.7386, 0.5673], ["Hf", 0.993, 0.3047, 0.6465], ["O", 0.0901, 0.2766, 0.7148], ["Hf", 0.2424, 0.3833, 0.794], ["O", 0.079, 0.666, 0.4804], ["Hf", 0.6067, 0.8019, 0.3538], ["Al", 0.0739, 0.0293, 0.7794], ["O", 0.2985, 0.4166, 0.3833], ["Hf", 0.2241, 0.8427, 0.8243], ["Hf", 0.1389, 0.2693, 0.4315], ["O", 0.8223, 0.2998, 0.8043], ["O", 0.1962, 0.1028, 0.7256], ["O", 0.1379, 0.6436, 0.8625], ["O", 0.8329, 0.2038, 0.7059], ["Hf", 0.7213, 0.8469, 0.7535], ["Hf", 0.7715, 0.2715, 0.5523], ["O", 0.8555, 0.4881, 0.7333], ["O", 0.5585, 0.836, 0.5095], ["O", 0.6581, 0.7155, 0.5675], ["Al", 0.6714, 0.525, 0.5497], ["O", 0.3186, 0.3407, 0.4787], ["O", 0.9695, 0.0876, 0.3973], ["O", 0.6368, 0.9648, 0.4016], ["Hf", 0.4862, 0.4816, 0.6787], ["O", 0.7759, 0.9279, 0.6632], ["O", 0.4019, 0.6902, 0.3333], ["O", 0.9392, 0.4118, 0.5128], ["Hf", 0.9929, 0.9386, 0.4326], ["Hf", 0.3089, 0.5991, 0.4056], ["H", 0.6962, 0.8265, 0.2519], ["H", 0.5755, 0.0127, 0.2963], ["H", 0.1789, 0.8225, 0.3089], ["H", 0.2701, 0.6589, 0.2161], ["H", 0.3785, 0.0385, 0.902], ["H", 0.1504, 0.6164, 0.8987], ["H", 0.7814, 0.5491, 0.8453], ["H", 0.6076, 0.6875, 0.8294]]}, "structure_after_r2scan": {"lattice_angstrom": [[11.46, 0.0, 0.0], [-5.73, 9.924, 0.0], [0.0, 0.0, 24.166]], "sites_fractional": [["Mo", 0.2811, 0.782, 0.0453], ["Se", 0.9455, 0.4458, 0.9764], ["Se", 0.9479, 0.4471, 0.1139], ["Mo", 0.448, 0.1142, 0.0454], ["Se", 0.1127, 0.7803, 0.977], ["Se", 0.1141, 0.7811, 0.1141], ["Mo", 0.2816, 0.2822, 0.0453], ["Se", 0.9479, 0.9476, 0.9762], ["Se", 0.9483, 0.948, 0.114], ["Mo", 0.4494, 0.6142, 0.045], ["Se", 0.1145, 0.2805, 0.9759], ["Se", 0.1144, 0.2814, 0.1138], ["Mo", 0.6152, 0.9472, 0.046], ["Se", 0.2825, 0.6156, 0.9768], ["Se", 0.2811, 0.6133, 0.1127], ["Mo", 0.6143, 0.4473, 0.0455], ["Se", 0.2814, 0.1159, 0.9769], ["Se", 0.2811, 0.1147, 0.114], ["Mo", 0.7816, 0.7812, 0.0454], ["Se", 0.4488, 0.4476, 0.9762], ["Se", 0.4483, 0.4479, 0.1142], ["Mo", 0.9482, 0.1144, 0.0452], ["Se", 0.6157, 0.7816, 0.9765], ["Se", 0.6149, 0.7802, 0.1145], ["Mo", 0.7806, 0.28, 0.0455], ["Se", 0.4503, 0.9478, 0.9774], ["Se", 0.4477, 0.9476, 0.1145], ["Mo", 0.9474, 0.6137, 0.0454], ["Se", 0.6143, 0.2806, 0.9764], ["Se", 0.6144, 0.2806, 0.1142], ["Mo", 0.1144, 0.9478, 0.0452], ["Se", 0.7808, 0.6143, 0.9767], ["Se", 0.7813, 0.6141, 0.1142], ["Mo", 0.1135, 0.4466, 0.0446], ["Se", 0.7808, 0.1135, 0.9765], ["Se", 0.782, 0.1144, 0.1144], ["O", 0.1056, 0.887, 0.4824], ["Al", 0.4063, 0.8768, 0.743], ["O", 0.4944, 0.8702, 0.6155], ["O", 0.0902, 0.3713, 0.5888], ["O", 0.625, 0.3301, 0.5474], ["O", 0.2805, 0.285, 0.6453], ["O", 0.6622, 0.1031, 0.4915], ["O", 0.5294, 0.0554, 0.7195], ["O", 0.6787, 0.7735, 0.2934], ["O", 0.0679, 0.4818, 0.6844], ["Hf", 0.4394, 0.6818, 0.5858], ["O", 0.1361, 0.4423, 0.4649], ["Al", 0.1355, 0.1636, 0.6798], ["O", 0.7986, 0.4573, 0.4122], ["Hf", 0.3078, 0.8823, 0.6128], ["O", 0.314, 0.5087, 0.5456], ["O", 0.0393, 0.3622, 0.8106], ["O", 0.2628, 0.744, 0.2342], ["O", 0.5025, 0.4243, 0.6018], ["Al", 0.3626, 0.6288, 0.817], ["O", 0.1044, 0.5814, 0.3858], ["O", 0.5966, 0.5158, 0.3693], ["O", 0.5436, 0.851, 0.7257], ["Hf", 0.299, 0.099, 0.4767], ["Hf", 0.9302, 0.5372, 0.6616], ["O", 0.3369, 0.9655, 0.4314], ["O", 0.3442, 0.7697, 0.8052], ["Hf", 0.6646, 0.2534, 0.7448], ["Hf", 0.9518, 0.4427, 0.4365], ["O", 0.7156, 0.6646, 0.7936], ["Hf", 0.8925, 0.1692, 0.783], ["O", 0.8087, 0.9479, 0.4969], ["O", 0.281, 0.5328, 0.7562], ["O", 0.6178, 0.6298, 0.6903], ["O", 0.7961, 0.5987, 0.5847], ["O", 0.8487, 0.5608, 0.8427], ["O", 0.8408, 0.7285, 0.4835], ["O", 0.2871, 0.9456, 0.8832], ["O", 0.6057, 0.5282, 0.4814], ["O", 0.5378, 0.7085, 0.8202], ["O", 0.5149, 0.8962, 0.3031], ["O", 0.8913, 0.6892, 0.6826], ["Hf", 0.3676, 0.1328, 0.7346], ["O", 0.4778, 0.6337, 0.427], ["Hf", 0.4472, 0.4119, 0.4231], ["O", 0.0351, 0.1335, 0.6212], ["O", 0.9091, 0.8781, 0.5795], ["Hf", 0.6471, 0.7389, 0.4869], ["O", 0.8952, 0.881, 0.744], ["Hf", 0.7682, 0.6074, 0.4095], ["O", 0.9707, 0.7667, 0.3885], ["O", 0.022, 0.5956, 0.5891], ["Al", 0.9177, 0.038, 0.5644], ["O", 0.2989, 0.9448, 0.7666], ["O", 0.4486, 0.2448, 0.4345], ["O", 0.3023, 0.4789, 0.8558], ["O", 0.3482, 0.3259, 0.7506], ["Hf", 0.7753, 0.7472, 0.6357], ["Hf", 0.1272, 0.5292, 0.5411], ["O", 0.9181, 0.2571, 0.4173], ["O", 0.0421, 0.1644, 0.5153], ["O", 0.2306, 0.8255, 0.335], ["Al", 0.3387, 0.7815, 0.297], ["O", 0.2874, 0.7653, 0.688], ["O", 0.1522, 0.0863, 0.4255], ["Hf", 0.4655, 0.9287, 0.4779], ["Hf", 0.4696, 0.2193, 0.607], ["O", 0.1322, 0.8517, 0.5942], ["Hf", 0.1595, 0.7791, 0.4212], ["O", 0.0478, 0.6528, 0.7671], ["Hf", 0.2233, 0.3007, 0.5623], ["O", 0.0573, 0.141, 0.8143], ["Hf", 0.7821, 0.0652, 0.4399], ["O", 0.3098, 0.7398, 0.4488], ["O", 0.5278, 0.2997, 0.6873], ["O", 0.7675, 0.9839, 0.7999], ["O", 0.0426, 0.8595, 0.8167], ["O", 0.3084, 0.171, 0.5554], ["O", 0.3427, 0.0547, 0.6546], ["O", 0.5149, 0.2195, 0.7915], ["O", 0.5966, 0.1387, 0.6157], ["O", 0.3619, 0.5651, 0.6554], ["Al", 0.2451, 0.5924, 0.6951], ["O", 0.8156, 0.1157, 0.5931], ["Hf", 0.985, 0.7354, 0.5452], ["O", 0.7363, 0.7863, 0.4067], ["Hf", 0.6411, 0.0008, 0.6622], ["Hf", 0.9488, 0.4746, 0.8078], ["Hf", 0.89, 0.7021, 0.7686], ["O", 0.3913, 0.9939, 0.538], ["O", 0.8377, 0.3514, 0.6294], ["O", 0.2763, 0.7073, 0.5696], ["Hf", 0.9613, 0.2712, 0.6499], ["O", 0.0568, 0.2408, 0.7179], ["Hf", 0.2085, 0.3471, 0.798], ["O", 0.0466, 0.6355, 0.484], ["Hf", 0.5748, 0.7721, 0.3567], ["Al", 0.039, 0.9937, 0.7826], ["O", 0.2649, 0.3863, 0.3863], ["Hf", 0.1905, 0.8078, 0.8261], ["Hf", 0.1058, 0.2399, 0.4347], ["O", 0.789, 0.2665, 0.8079], ["O", 0.1608, 0.0667, 0.7288], ["O", 0.1065, 0.6097, 0.8634], ["O", 0.7997, 0.1715, 0.7092], ["Hf", 0.6872, 0.8126, 0.7562], ["Hf", 0.7397, 0.2425, 0.5563], ["O", 0.8198, 0.4519, 0.7368], ["O", 0.5239, 0.8035, 0.5128], ["O", 0.6232, 0.6815, 0.5701], ["Al", 0.6364, 0.4942, 0.5529], ["O", 0.285, 0.3107, 0.482], ["O", 0.9356, 0.0569, 0.4013], ["O", 0.606, 0.9329, 0.4071], ["Hf", 0.452, 0.4485, 0.683], ["O", 0.7433, 0.8949, 0.666], ["O", 0.3696, 0.6663, 0.3349], ["O", 0.9077, 0.3817, 0.5164], ["Hf", 0.9605, 0.9084, 0.4359], ["Hf", 0.2752, 0.57, 0.4065], ["H", 0.6784, 0.793, 0.2549], ["H", 0.56, 0.9927, 0.3019], ["H", 0.1537, 0.8014, 0.3113], ["H", 0.2774, 0.6969, 0.2046], ["H", 0.3714, 0.0267, 0.8762], ["H", 0.1435, 0.578, 0.8917], ["H", 0.7577, 0.5317, 0.854], ["H", 0.5765, 0.6542, 0.8325]]}, "definitions": "The barrier for holes is the channel's valence edge less the insulator's, and that for electrons is the insulator's conduction edge less the channel's. By our own rule, the glass's valence edge passes over one filled level for every 20 anions, which in oxides usually puts it 0.2 to 0.7 eV under the highest, and with nitrogen can put it further. Its conduction edge passes over up to as many empty levels that are spread over fewer than ten atoms.", "run_times": ["r²SCAN and HSE06 on the channel in our DFT code, 2 runs (3 to 12 atoms): 10 to 58 s each on 16 vCPUs (AMD EPYC).", "melt, quench and vibrations of the glass with PET-MAD, 6 runs (116 atoms): 1,861 to 2,797 s each on 4 vCPUs (AMD EPYC).", "r²SCAN relaxation of the glass in our DFT code, 6 runs (116 atoms): 190 to 754 s each on 16 vCPUs (AMD EPYC, Intel Xeon).", "levels of the glass in our DFT code, once with HSE06 and twice with dielectric-dependent PBE0, 6 runs (116 atoms): 586 to 992 s each on 16 vCPUs (AMD EPYC, Intel Xeon).", "melt and quench of the film with PET-MAD, 16 runs (128 atoms): 2,129 to 2,770 s each on 4 vCPUs (AMD EPYC).", "relaxation of the sheet on the film with PET-MAD and D3, 16 runs (164 atoms): 419 to 1,686 s each on 4 vCPUs (AMD EPYC).", "r²SCAN+rVV10 relaxation of the stack in our DFT code, 16 runs (164 atoms): 115 to 272 s each on 16 vCPUs (AMD EPYC)."]}